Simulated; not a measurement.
{"fragment": "O", "formula": "O", "covered_by": "O*, 12 in the cell, or 12.3 a nm²", "face": "CsCl-type RuSi(110)", "about": "Part of a network of reactions for the thermal atomic layer deposition of RuSi on itself. The slab was cut from the crystal at rev-vdW-DF2's lattice (a = 2.931 Å), and is 6.3 Å thick, with its lowest 50% of atoms held and Ru and Si outermost. In rev-vdW-DF2 it had the lowest surface energy of 8 endings of 5 low-index faces that aren't polar, each in its smallest cell, at chemical potentials midway between those of the film's equilibria with its two neighbouring solids. In rev-vdW-DF2's tests of this slab with Cl, CO and an adatom, a finer k-mesh than the energies' moved an energy of adsorption by up to 0.03 eV (1.5%), a wider cell (where the site was the same) by 0.02 eV (1.1%), and more held layers by 0.04 eV (2.2%), where the percentages are of those energies' mean size. The film is taken to be this form of the crystal, though it may grow in another, or be amorphous.", "method": "Plane-wave PAW DFT in our DFT code. rev-vdW-DF2 made the structures and vibrations, from starts that learned potentials proposed, and r²SCAN+rVV10, optB88-vdW and RPBE are single points on those structures. optB88-vdW is close kin to rev-vdW-DF2, so their agreement shows little. RPBE has no dispersion, so it binds large fragments too weakly, to the slab and to each other. A star marks what is adsorbed. Energies are electronic, with no zero-point energy unless they say so. PET-MAD ran with D3 dispersion. The slab is Ru32Si32, with its lowest 32 atoms held, in a cell of 0.97 nm² by 22.5 Å, with a dipole correction. Its k-mesh is 2×2 shifted for structures and 3×3 for energies, which are extrapolated from a Gaussian smearing of 0.2 eV. Each energy had a search for lower electronic states. rev-vdW-DF2's also tested for a magnet, and the other methods have spin only where it found one. In a bond or a structure the slab's atoms are marked (s) and the layer's (l), and z is from the slab's highest atom under the layer alone. Atoms count as bonded within 1.22 times the sum of their covalent radii plus 0.1 Å, and hollows of different stacking aren't told apart. Wavenumbers are with the slab held still, so by the reduced mass the stretch of a bond to one of its atoms is too low, by up to about half where that atom is much the lighter. The layer is held still too, so the stretch of a heavy atom's bond to one of its light atoms can be several times too low. The layer's copies are spectators, and whatever the equation names is added to them. Every structure has that same count, which stay whole on the slab but are arranged anew, and its energy is taken against the layer alone, as its own search arranged it, which needn't be the lowest way. What is added can squeeze the spectators into the rest of a small cell, which can cost more than on a wide face at this coverage. Only a metal atom that is added, bare or in a complex, may bond to spectators, and not if one of its ligands is their like. Any other bond to one counts as another species, and so as another step. Whether such a layer would form, or last at a process's temperature, isn't tested here.", "the_layer_alone_in_rev-vdW-DF2": {"copies_by_their_bonds": {"O to 2 Si": 6, "O to 2 Ru and 1 Si": 4, "O to 1 Ru and 2 Si": 2}, "it_rebuilds_the_face": "It moves atoms of the slab by up to about 1.5 Å."}, "known_errors": ["Against 9 binding energies of H, O and small molecules on Ru, Rh and Ir, derived from measurements, the mean absolute error was 0.33 eV (29% of the mean size) in rev-vdW-DF2, 0.49 (43%) in r²SCAN+rVV10, 0.33 (29%) in optB88-vdW and 0.29 (25%) in RPBE. In rev-vdW-DF2, all of them were too strong. RPBE's error is mostly that of NH₃ and two alkanes, which it binds too weakly or not at all. In rev-vdW-DF2, 7 differences between them of over 0.2 eV (0.61 on average) were 25% off, and 100% had the right sign. So rev-vdW-DF2 missed our pass mark (0.2 eV and 25%, with differences under 50% off and 85% right in sign). Trends between faces are barely tested. No measured case had a halogen, a precursor or a large ligand, or was on Mo or a compound.", "That check is of clean faces. Among spectators only two values were checked, water's binding among O on Ru and CO's barrier to burning among O on Rh (with 0.44 of a layer, against the measured 0.5), and the mean absolute error was 0.18 eV (20% of the mean size) in rev-vdW-DF2, 0.33 (37%) in r²SCAN+rVV10, 0.18 (21%) in optB88-vdW and 0.27 (30%) in RPBE. These are too few for a pass.", "A lower arrangement may exist. A fragment that is no step's reactant has seldom had such a start.", "Of 161 random states and tops on covered faces, a search twice as long from another seed found one lower by over 0.1 eV for 29 (18%), by 1.12 eV at most, and only a higher one for 25. It found one for 1 of the 2 that had none.", "In 14 random cases with no spin in the narrower cells, VASP's r²SCAN+rVV10 gave the saddles' heights over their two ends within 0.008 eV of this program's on average (1.0% of their mean size), and 0.04 eV at worst."], "search": "The learned potential PET-MAD relaxed 128 starts, and then 64 changes to the lowest. Some were set aside, as it bonded to a spectator (8 starts); one of the slab's atoms left its site (7 starts). Another learned potential relaxed the lowest again. DFT relaxed 3 of the proposed structures.", "reaction": "H2O(g) → O* + H2(g)", "its_energy_eV": {"clean": {"rev-vdW-DF2": -0.23, "r²SCAN+rVV10": -0.3, "optB88-vdW": -0.33, "RPBE": 0.26}}, "in_rev-vdW-DF2": {"bonded": "O to 2 Ru and 1 Si", "bonded_on_the_clean_face": "O to 2 Ru and 1 Si", "bonds_to_the_slab_Å": {"O1–Si(s)": [1.68], "O1–Ru(s)": [2.0, 2.06]}, "bader_charge_e": -1.26, "work_function_eV": {"the_layer_alone": 5.86, "with_it": 5.43}, "wavenumbers_cm-1": "270 485 711", "to_the_nearest_spectators_Å": ["O1–O(l) 2.57", "O1–O(l) 2.60", "O1–O(l) 2.91"], "structure_Å": "O1 0.00 0.00 -0.46; Si(s) 1.18 -1.08 0.06; Ru(s) 0.06 1.72 -1.49; Ru(s) -1.76 -0.55 -1.37; O(l) 0.24 -1.91 1.25; O(l) 2.39 0.05 0.58; O(l) 1.75 2.33 -0.55"}, "notes_on_the_results": {"doubts": ["O*, with the layer, moves an atom of the slab by about 2.07 Å, so it doesn't simply lie on the face as that was cut."]}, "run_times": ["a search for a fragment's layers with the learned potential PET-MAD (84 atoms): 2,364 s on 16 vCPUs (AMD EPYC).", "anneals by molecular dynamics, and relaxations with a learned potential, and not DFT, 2 runs (76 to 77 atoms): 100 to 105 s each on one shared H100.", "relaxations with a learned potential, and not DFT, 3 runs (76 to 77 atoms): 2 to 3 s each on one shared H100.", "rev-vdW-DF2 relaxation of a slab in our DFT code, 11 runs (76 to 77 atoms): 63 to 119 s each on 16 vCPUs (AMD EPYC, Intel Xeon).", "rev-vdW-DF2 single point on a slab in our DFT code, with a search for lower electronic states, 4 runs (76 to 77 atoms): 40 to 358 s each on 16 vCPUs (AMD EPYC, Intel Xeon).", "a search for a fragment's poses with the learned potential PET-MAD (65 atoms): 41 s on 16 vCPUs (AMD EPYC).", "a search for a fragment's poses among spectators with the learned potential PET-MAD (77 atoms): 354 s on 16 vCPUs (Intel Xeon).", "r²SCAN+rVV10 single point on a slab in our DFT code, with a search for lower electronic states, 2 runs (76 to 77 atoms): 122 to 432 s each on 16 vCPUs (AMD EPYC, Intel Xeon).", "optB88-vdW single point on a slab in our DFT code, with a search for lower electronic states, 2 runs (76 to 77 atoms): 29 to 51 s each on 16 vCPUs (AMD EPYC).", "RPBE single point on a slab in our DFT code, with a search for lower electronic states, 2 runs (76 to 77 atoms): 35 to 60 s each on 16 vCPUs (AMD EPYC, Intel Xeon).", "rev-vdW-DF2 force constants of an adsorbate by finite differences in our DFT code (77 atoms): 64 s on 16 vCPUs (AMD EPYC)."]}